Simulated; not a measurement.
{"formula": "Zr3AlN", "space_group": "Cmcm", "property": "lattice thermal conductivity", "of": {"temperature_K": 300}, "method": {"name": "the phonons' Boltzmann equation with three-phonon, four-phonon and isotope scattering but none by electrons, and wave-like tunnelling between branches, on forces from r²SCAN", "program": "The DFT code, phono3py 4.13 and FourPhonon 1.3, with our own scripts for the force constants", "known_error": "In our test on six metals, against the lattice's part in published calculations that have the electrons' scattering, three came within 15% and three were about 2 to 4 times too high, and four carbides and nitrides that we checked for their high values were 4 to 9 times too high."}, "notes": ["The crystal is taken as perfectly ordered, and any mixing of its elements on one kind of site, as in a solid solution, would usually lower the conductivity, and greatly if their masses differ widely.", "The conductivity is a mean over directions, for the perfect lattice as it is at 0 K, whether or not that survives to this temperature.", "The force constants were fitted to the forces in 128 randomly displaced supercells, without the long-range forces of Born charges, which need a gap.", "In r²SCAN the crystal has no gap, or one of under 0.1 eV. Heat that electrons carry, which is most of a good metal's, is left out, and so is their scattering of phonons. In our test, InAs, InSb and black phosphorus, whose calculated gaps are under 0.1 eV, came within 13% of their measured conductivities. Cu, TiC and θ-TaN came within 15% of the lattice's part in published calculations that have that scattering, but W was 4 times as high. Al was about 2 to 3.5 times as high as published even without it.", "The strongest bonds set the cubic forces' share, which says little of a loosely held atom.", "The carriers' medians are weighted by the heat that each mode carries, and that of the free path needn't be the product of the other two. These medians follow whichever modes still carry the heat, so more scattering can raise them.", "Branches are counted from the lowest at each wavevector.", "The phonons' mesh has 1,190 wavevectors, and a listed mode's share of the heat is that of all its equivalent wavevectors together. The modes nearest Γ also stand for the longer waves that the mesh misses, so their shares, and those of the lowest frequencies, depend on the mesh.", "Tunnelling between branches is in the conductivity, and is left out of the shares of the heat and of the medians. Tunnelling isn't calculated again for any figure in grains, with one isotope or without four-phonon scattering.", "The grains' walls are taken to scatter every phonon.", "The heat capacity and the diffusivity too are the vibrations' alone.", "The supercells' electrons are smeared by 0.2 eV, which weakens any anomaly that comes from the Fermi surface.", "Wavevectors q are in the reciprocal axes of the conventional cell."], "caution": "Some of these results are doubtful; see the notes after them.", "structure": {"cell": {"a": 3.37, "b": 11.539, "c": 8.996}, "sites": [["Zr", "4c", 0, 0.0451, 0.25], ["Zr", "8f", 0, 0.3733, 0.0423], ["Al", "4c", 0, 0.7474, 0.25], ["N", "4a", 0, 0, 0]], "relaxed_in": "r²SCAN", "starting_structure": "a calculated one from the Materials Project"}, "values": {"conductivity_W_per_m_K": 16, "conductivity_by_axis_W_per_m_K": {"a": 18, "b": 12, "c": 17}, "isotopically_pure_conductivity_W_per_m_K": 17, "conductivity_in_100_nm_grains_W_per_m_K": 8.8, "lattice_thermal_diffusivity_mm2_per_s": 7.7, "isochoric_heat_capacity_MJ_per_m3_K": 2.06, "heat_carriers": {"median_free_path_nm": 71, "median_speed_km_per_s": 3.4, "median_lifetime_ps": 20, "percent_of_heat_capacity_that_carries_half_the_heat": 1.4}, "frequency_below_which_heat_is_carried_cm-1": {"50%": 85, "90%": 167}, "percent_of_heat_by_frequency_cm-1": {"0 to 40": 15, "40 to 60": 17, "60 to 80": 14, "80 to 100": 16, "100 to 120": 12, "120 to 140": 8, "140 to 160": 6, "160 to 180": 4, "180 to 200": 3, "over 200": 4}, "percent_of_heat_by_branch": {"1": 21, "2": 20, "3": 29, "4": 6, "5": 5, "6": 2, "7 to 30": 15}, "modes_that_carry_the_most_heat": [{"branch": 3, "at": "q = (1/17, 0, 0)", "equivalent_wavevectors": 2, "frequency_cm-1": 40, "speed_km_per_s": 6.7, "lifetime_ps": 110, "percent_of_heat": 2.3}, {"branch": 3, "at": "q = (1/17, 0, 1/7)", "equivalent_wavevectors": 4, "frequency_cm-1": 54, "speed_km_per_s": 6.7, "lifetime_ps": 60, "percent_of_heat": 2.1}, {"branch": 3, "at": "q = (1/17, 1/5, 1/7)", "equivalent_wavevectors": 8, "frequency_cm-1": 67, "speed_km_per_s": 6.5, "lifetime_ps": 35, "percent_of_heat": 2.1}, {"branch": 3, "at": "q = (0, 1/5, 1/7)", "equivalent_wavevectors": 4, "frequency_cm-1": 50, "speed_km_per_s": 6.2, "lifetime_ps": 64, "percent_of_heat": 1.9}, {"branch": 3, "at": "q = (0, 0, 1/7)", "equivalent_wavevectors": 2, "frequency_cm-1": 35, "speed_km_per_s": 6.4, "lifetime_ps": 110, "percent_of_heat": 1.9}, {"branch": 3, "at": "q = (0, 1/5, 0)", "equivalent_wavevectors": 2, "frequency_cm-1": 35, "speed_km_per_s": 5.8, "lifetime_ps": 110, "percent_of_heat": 1.7}, {"branch": 3, "at": "q = (1/17, 1/5, 0)", "equivalent_wavevectors": 4, "frequency_cm-1": 57, "speed_km_per_s": 6.7, "lifetime_ps": 44, "percent_of_heat": 1.6}, {"branch": 1, "at": "q = (0, 1/5, 0)", "equivalent_wavevectors": 2, "frequency_cm-1": 23, "speed_km_per_s": 4.0, "lifetime_ps": 180, "percent_of_heat": 1.3}], "heat_capacity_weighted_anharmonic_linewidth_percent_of_frequency": 0.43, "cubic_forces_at_classical_thermal_displacements_percent_of_harmonic": 13, "four_phonon_percent_of_heat_carrying_phonons_scattering": 3, "tunnelling_percent_of_conductivity": 1}, "ground_state": {"method": "r²SCAN", "program": "dft", "energy_above_hull_meV_per_atom": 0, "magnetic_order": "none"}, "notes_on_the_results": {"notes": ["Its phonons live so long that scattering by electrons, which is left out, may well dominate. So the conductivity may be several times too high, and fall too fast with temperature.", "The conductivity would be 4% higher without four-phonon scattering, and unchanged in the relaxation-time approximation.", "Our own correction for the longest sound waves, which phono3py's mesh samples poorly, gives 10% of the conductivity.", "A separate calculation of its harmonic spectrum, by frozen waves, found no imaginary mode at its own wavevectors."]}, "run_times": {"this_property": ["Drawing of randomly displaced supercells: 2 s on 4 vCPUs (Intel Xeon).", "r²SCAN single point, 132 runs: from 10 s (30 atoms, 36 k-points) to 78 s (50 atoms, 60 k-points) on 16 vCPUs, summing to 56 min.", "phono3py and FourPhonon, phonon Boltzmann transport with three-phonon scattering and randomly sampled four-phonon processes, after a fit of force constants to given forces (10 atoms, 1,190 three-phonon q-points): 5.4 min on 16 vCPUs (AMD EPYC).", "Together these used 16 vCPU-hours."]}}